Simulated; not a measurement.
{"formula": "Pt3Zn", "space_group": "Pm-3m", "property": "surface energy and work function", "of": {"face": "(1 1 1)", "termination": "Pt3Zn, with Pt3Zn at 2.25 Å beneath it as cut"}, "method": {"name": "r²SCAN on a slab", "program": "dft", "known_error": "In our r²SCAN tests, work functions were 0.2 eV too low on average and up to 0.7 (37 faces of 16 crystals), and five elements' mean surface energies within 21% of measurement; compounds' are untested."}, "notes": ["The surface stress is rough: in our test on one face of a metal, it went from 0.8 to 1.9 N/m with the mesh and the thickness.", "The cut breaks 22.8 Pt–Pt (2.75 Å) and 22.8 Pt–Zn (2.75 Å) bonds per nm², for the two new faces together.", "The slab is bare and stoichiometric. A learned potential (PET-OMat) chose its cut and starting positions, from which r²SCAN relaxed it. A reconstruction may have been missed, and no other thickness was tried.", "The values leave out spin–orbit coupling."], "structure": {"cell": {"a": 3.895}, "sites": [["Pt", "3c", 0, 0.5, 0.5], ["Zn", "1a", 0, 0, 0]], "relaxed_in": "r²SCAN", "starting_structure": "a measured one from the Crystallography Open Database", "slab": {"atoms": 28, "thickness_A": 15.7, "surface_cell": {"a": 5.51, "b": 5.51, "gamma": 60.0}}}, "values": {"surface_energy_J_per_m2": 1.55, "work_function_eV": 5.19, "tensile_surface_stress_averaged_over_directions_N_per_m": 3.1, "outer_atoms_move_out_from_slab_middle_A": {"Pt": -0.04, "Zn": -0.01}}, "ground_state": {"method": "r²SCAN", "program": "dft", "energy_above_hull_meV_per_atom": 0, "magnetic_order": "none"}, "run_times": {"this_property": ["The learned potential PET-OMat, first guess at the structure, which DFT may not use (4 atoms): 7 s on 4 vCPUs (Intel Xeon).", "The learned potential PET-OMat, screening and relaxations of candidate slabs, 3 runs (at most 112 atoms): from 26 s (1 face) to 56 s (8 faces) on 16 vCPUs, summing to 1.8 min.", "r²SCAN relaxation in a fixed cell (28 atoms, 49 k-points, cell with vacuum, 4 steps): 47 s on 4 vCPUs (Intel Xeon 6975P-C).", "r²SCAN relaxation in a fixed cell, 4 runs (cell with vacuum): from 13 s (16 atoms, 100 k-points, 5 steps) to 63 s (48 atoms, 35 k-points, 5 steps) on 16 vCPUs (AMD EPYC), summing to 2.7 min.", "r²SCAN single point, 6 runs: from 13 s (4 atoms, 3,332 k-points) to 54 s (28 atoms, 100 k-points, cell with vacuum) on 4 vCPUs (AMD EPYC), summing to 3.7 min.", "r²SCAN single point, 3 runs (cell with vacuum): from 40 s (24 atoms, 140 k-points) to 82 s (48 atoms, 70 k-points) on 16 vCPUs (AMD EPYC), summing to 3.2 min.", "Together these used 2.4 vCPU-hours.", "These runs were for 5 cuts of its faces together."]}}